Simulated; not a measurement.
{"formula": "Li8AuCd3", "space_group": "Cm", "property": "electric field gradients and quadrupole couplings", "method": {"name": "r²SCAN", "program": "dft", "known_error": "These runs use's own PAW data, which differ from the ground state's."}, "notes": ["The gradients are for atoms at rest. Vzz is the tensor's principal value of largest size. A coupling is the size of eQVzz/h, for the isotope's tabulated quadrupole moment Q (Stone, IAEA, INDC(NDS)-0833, 2021). A site's number counts its element's sites in the structure's order.", "Spin–orbit coupling is left out, which can move the gradients at and beside Au. In our tests it moved some heavy elements' by next to nothing, and Bi's in Bi₂Se₃ by over half."], "caution": "Some of these results are doubtful; see the notes after them.", "values": {"sites": {"Li1": {"Vzz_1e21_V_per_m2": -0.04}, "Li2": {"Vzz_1e21_V_per_m2": -0.05, "asymmetry": 0.68, "isotope": "7Li", "quadrupole_coupling_size_MHz": 0.044, "highest_NQR_line_MHz": 0.024}, "Li3": {"Vzz_1e21_V_per_m2": -0.03}, "Li4": {"Vzz_1e21_V_per_m2": -0.04}, "Li5": {"Vzz_1e21_V_per_m2": 0.06, "asymmetry": 0.58, "isotope": "7Li", "quadrupole_coupling_size_MHz": 0.059, "highest_NQR_line_MHz": 0.031}, "Li6": {"Vzz_1e21_V_per_m2": -0.05, "asymmetry": 0.55, "isotope": "7Li", "quadrupole_coupling_size_MHz": 0.049, "highest_NQR_line_MHz": 0.026}, "Au": {"Vzz_1e21_V_per_m2": 7.99, "asymmetry": 0.56, "Vzz_axis": "along a", "isotope": "197Au", "quadrupole_coupling_size_MHz": 106, "highest_NQR_line_MHz": 55.5}, "Cd1": {"Vzz_1e21_V_per_m2": 2.9, "asymmetry": 0.69}, "Cd2": {"Vzz_1e21_V_per_m2": 3.4, "asymmetry": 0.98}}}, "structure": {"cell": {"a": 8.277, "b": 8.486, "c": 6.306, "beta": 109.16}, "sites": [["Li", "2a", 0, 0, 0], ["Li", "2a", 0.1604, 0, 0.6408], ["Li", "2a", 0.4795, 0, 0.0043], ["Li", "2a", 0.6444, 0, 0.6605], ["Li", "4b", 0.0708, 0.2524, 0.3308], ["Li", "4b", 0.2419, 0.2415, 0.0119], ["Au", "2a", 0.3206, 0, 0.3211], ["Cd", "2a", 0.8189, 0, 0.3225], ["Cd", "4b", 0.4061, 0.2493, 0.6683]], "relaxed_in": "r²SCAN", "starting_structure": "a calculated one from the Alexandria database"}, "ground_state": {"method": "r²SCAN", "program": "dft", "energy_above_hull_meV_per_atom": 15, "magnetic_order": "none"}, "notes_on_the_results": {"notes": ["At Au, a coarser mesh of k-points changes the gradient by 12%.", "By Löwdin's projections in the DFT code, Au's d orbitals hold 9.86 electrons, and dxy + dx²−y² − (dxz + dyz)/2 − dz² is −0.01, with z along the axis of Vzz. These counts move charge from anions to cations, so they compare only between sites with like neighbours, and to about 0.03 electron. A positive imbalance makes Vzz more positive, but uneven p orbitals, which aren't counted, often outweigh it.", "The gradient at Au is less sure than the known error says. Those of linear gold(I) were 11 to 38% too small, and those of square-planar gold(III) up to 1.9 mm/s off, most of all where the measured one is near zero.", "At Li1, Li2, Li3, Li4, Li5, Li6, Cd1 and Cd2, a coarser mesh of k-points may change the gradient by up to a quarter, or by 0.04 × 10²¹ V/m² where it is small.", "At Li1 the asymmetry comes out as 0.54, and 7Li's coupling and highest NQR line as 0.036 and 0.019 MHz. Only Vzz is given as a value, and it shows only that the gradient is near zero, since in a metal so small a one may be mostly the k-mesh's noise.", "At Li3 the asymmetry comes out as 0.06, and 7Li's coupling and highest NQR line as 0.033 and 0.017 MHz. Only Vzz is given as a value, and it shows only that the gradient is near zero, since in a metal so small a one may be mostly the k-mesh's noise.", "At Li4 the asymmetry comes out as 0.75, and 7Li's coupling and highest NQR line as 0.035 and 0.019 MHz. Only Vzz is given as a value, and it shows only that the gradient is near zero, since in a metal so small a one may be mostly the k-mesh's noise.", "Where the asymmetry is near 1, Vzz's sign and axis say little."]}, "run_times": {"this_property": ["r²SCAN single point with electric field gradients (12 atoms, 968 k-points): 97 s on 4 vCPUs (Intel Xeon).", "r²SCAN single point with electric field gradients on a coarser k-mesh as a check (12 atoms, 420 k-points): 26 s on 4 vCPUs (Intel Xeon).", "r²SCAN single point (12 atoms, 420 k-points): 33 s on 16 vCPUs (Intel Xeon).", "Together these used 17 vCPU-minutes."]}}